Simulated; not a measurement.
{"formula": "Hf6VSb2", "space_group": "P-62m", "property": "electron–phonon coupling and superconductivity", "method": {"name": "An attempt at harmonic phonons and their coupling to the electrons by linear response in r²SCAN, without spin–orbit coupling, and then at the isotropic Eliashberg equations, with an assumed μ* of 0.13, the conventional value (arXiv:cond-mat/9604124), which we take at the phonons' root mean square energy", "program": "dft", "known_error": "In our tests on 39 superconductors it gave 0.3 to 5.5 times the measured transition temperature, and typically 1.3 times, on 20 its λ was typically 1.5 times the value inferred from experiment, and a few metals that hardly superconduct, or don't, got transitions of up to 12 K."}, "notes": ["The remaining notes are on the crystal's structure and ground state.", "r²SCAN can give a metal moments that are too large, or that the real one lacks, and can choose the wrong order."], "caution": "Some of these results are doubtful; see the notes after them.", "values": {"electron_phonon_coupling_lambda": null, "superconducting_temperature_K": null}, "structure": {"cell": {"a": 7.671, "c": 3.732}, "sites": [["Hf", "3f", 0.3936, 0, 0], ["Hf", "3g", 0.7576, 0, 0.5], ["V", "1a", 0, 0, 0], ["Sb", "2d", "1/3", "2/3", 0.5]], "relaxed_in": "r²SCAN", "starting_structure": "a calculated one from the Open Quantum Materials Database"}, "ground_state": {"method": "r²SCAN", "program": "dft", "energy_above_hull_meV_per_atom": 17, "magnetic_order": "ferromagnetic"}, "notes_on_the_results": {"notes": ["No value is given. The ground state has moments, which a run in PBEsol didn't keep, and this calculation is of the crystal without them.", "The run's numbers follow all the same. They may be far off.", "The DFT code relaxed the crystal again in r²SCAN, where its volume is 0.2% smaller. Linear response gave its harmonic phonons and their coupling to the electrons, on a mesh that stands for a supercell 11 Å wide. The electrons' smearing of 0.4 eV, with which the phonons were calculated, can hide a weak charge-density wave. For the sums over the Fermi surface, the phonons and their coupling were interpolated onto a much denser mesh.", "Coupling: λ = 1.26, with 0.78 states per eV per atom at r²SCAN's Fermi level. The density of states is averaged over much less than 0.1 eV, and a mean over that range differs from it. The phonons that couple have a logarithmic mean of 7.9 meV and a root mean square of 12.3 meV, so λ⟨ω²⟩ = 189 meV². That product goes inversely as the mass of the atoms that move, so it weighs light atoms most, and compares the strength of scattering only between crystals of like masses. The highest phonon is 37.3 meV.", "Phonons under 7.7 meV give half of λ. By wavevector, the 25% of the zone that couples most strongly gives half. The three lowest of the 27 branches give 47%. By the atoms that move, Hf gives 0.95, V gives 0.15 and Sb gives 0.16.", "Transition: the isotropic Eliashberg equations give 7.9 K with an assumed repulsion of μ* = 0.13 at the phonons' root mean square energy, 9.2 K with 0.10 and 6.7 K with 0.16. McMillan's formula gives 7.8 K, and Allen and Dynes's 8.5 K.", "The anisotropic equations, which let the gap vary over the Fermi surface as it can in a clean crystal, and follow the density of states away from the Fermi level, give 8.1 K. At a quarter of that temperature, the middle 90% of the states at the Fermi level have gaps of 1.10 to 1.64 meV, a spread of 38% of their mean.", "The coupling makes the electrons 1 + λ = 2.26 times as heavy, and with that their heat capacity over the temperature is γ = 37.23 mJ/(mol K²) per formula unit. The bands alone give a plasma energy of E = 2.0 eV and a Fermi speed of v = 0.20 × 10⁶ m/s, in the mean over directions. Without defects, the London penetration depth is then ħc√(1 + λ)/E = 152 nm. Mitrović's fit gives a superconducting gap of Δ = 1.39 meV for the isotropic transition, and so a coherence length of ħv/(πΔ(1 + λ)) = 13.3 nm.", "With an eighth of the points on the mesh for the Fermi surface, λ comes out within 1%, and the transition within 0.1 K. The full mesh's density of states is within 3% of the converged one. The phonons' own mesh wasn't refined. At q = (0, 0, 0.5) and q = (0.5, 0, 0.5) in the reciprocal axes of the cell that is given, where a distortion would double the primitive cell, the phonons are merely interpolated, so an instability there could be missed."]}, "run_times": {"this_property": ["r²SCAN single point, 2 runs (9 atoms): 10 s (54 k-points) and 45 s (637 k-points) on 4 vCPUs (Intel Xeon).", "r²SCAN relaxation (9 atoms, 250 k-points, 4 steps): 37 s on 4 vCPUs (Intel Xeon).", "r²SCAN DFPT electron–phonon coupling with its ground state, Boltzmann resistivity and Eliashberg equations (9 atoms, 324 k-points, 12-point q-mesh, 6,144-point fine k- and q-mesh): 14 min on 60 vCPUs (Intel Xeon).", "Together these used 14 vCPU-hours."]}}